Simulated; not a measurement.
{"formula": "BaPt3As", "space_group": "Cmcm", "property": "optical response and colour of a metal", "method": {"name": "r²SCAN", "program": "dft", "known_error": "In our tests on 21 metals, its reflectance near 633 nm missed the measured one by 4 percentage points in the median, but by 19 to 28 in copper, TiN and AuAl₂, and in an earlier test by 38 in VN."}, "notes": ["The spectrum is that of independent particles, without local fields or spin–orbit coupling. The free electrons' damping isn't calculated, but taken as 0.1 eV. The transitions between bands are smeared by 0.1 eV, and their lifetimes, which would smooth peaks and dips, are left out.", "A reflectance is a flat surface's at normal incidence, and the colour is that of its mirror reflection in daylight. They and ε are means over polarisations. The film is free-standing and has that mean ε, and the sunlight is AM1.5G. The sphere is far smaller than the wavelength, and a value for a range is a mean over photon energy. The dip is the lowest clear local minimum from 390 to 750 nm, and its place is only rough.", "The lowest plasmon is taken as the first energy at which ε₁ rises through zero with an ε₂ under 2, or under 5 if that zero is sharp. The strongest peak of energy loss can lie far higher. Over 8 eV ε₁ often grazes zero, so the plasmon can be many eV wide, and another zero could have counted. Its energy hasn't been tested against measurement."], "values": {"unscreened_plasma_energy_of_free_electrons_eV": 3.41, "least_unscreened_plasma_energy_over_polarisations_eV": 2.35, "polarisation_of_plasmon_and_onset": "along a", "lowest_plasmon_eV": 23.91, "interband_onset_eV": null, "reflectance_percent": {"450 nm": 50, "550 nm": 46, "633 nm": 47, "650 nm": 48}, "permittivity_at_633_nm": {"ε1": 3.7, "ε2": 16}, "dip_in_reflectance": {"wavelength_nm": 610, "reflectance_percent": 46}, "interband_ε2": {"0.5 eV": 37, "0.75 eV": 31, "1 eV": 30, "1.25 eV": 21, "1.5 eV": 19, "2 eV": 16, "3 eV": 14, "5 eV": 6.2}, "colour_CIELAB": {"L*": 74, "a*": 0, "b*": -3, "C*": 3}, "sunlight_absorbed_by_an_opaque_piece_percent": 47, "daylight_through_a_10_nm_film_percent": 27, "width_of_hyperbolic_range_eV": 0.0, "absorption_of_a_small_sphere_in_water_um2_per_um3": {"400 to 700 nm": 15, "700 to 1350 nm": 6.2}, "mean_interband_ε2_from_800_to_2500_nm": 27}, "structure": {"cell": {"a": 6.388, "b": 10.764, "c": 5.929}, "sites": [["Ba", "4c", 0, 0.2411, 0.25], ["Pt", "4c", 0, 0.685, 0.25], ["Pt", "8e", 0.2839, 0, 0], ["As", "4c", 0, 0.9096, 0.25]], "relaxed_in": "r²SCAN", "starting_structure": "a calculated one from the Alexandria database"}, "ground_state": {"method": "r²SCAN", "program": "dft", "energy_above_hull_meV_per_atom": 65, "magnetic_order": "none"}, "notes_on_the_results": {"notes": ["The free electrons' plasma energy is 3.41 eV (4.5 along a, 3.0 along b and 2.4 along c). The plasmon is given for light polarised along a, where the crystal conducts best. That polarisation's ε₁ first rises through zero at 1.37 eV, but with an ε₂ of 15 that is too damped to count as a plasmon. The lowest zero that is sharp, or has little loss, is the plasmon at 23.91 eV.", "For light polarised along a, the ε₂ of the transitions between bands is already over 1 at 0.3 eV, the lowest energy that is looked at, so no onset is given. A clear window, in which it stays under 1 just above the plasmon, is looked for only where the plasmon lies under 5 eV.", "At 633 nm, depending on the polarisation, it reflects 45% along a, 48% along b and 47% along c, a contrast of 3 points.", "The absorption of a small sphere of it in water has no strong, clear peak between 0.5 and 5 eV, but rises to 63 μm² per μm³ by 5 eV. The sphere's plasmon needs ε₁ near −3.5 and a small ε₂.", "From 3.98 eV to 5.35 eV, ε₁ is negative for one polarisation and positive for another, and that is the widest of several such stretches. But to count as hyperbolic it has to be larger in size than ε₂ in both, and no such range is 0.05 eV wide. Within that stretch it comes nearest at 4.52 eV, where ε is −1.8 + 7.3i along a, 1.8 + 6.2i along b and −1.1 + 7.4i along c."]}, "run_times": {"this_property": ["r²SCAN single point with independent-particle optics (10 atoms, 300 k-points, 150-point k-mesh for the optics, 179 bands, k·p interpolation between the k-points): 2.8 min on 4 vCPUs (Intel Xeon)."]}}